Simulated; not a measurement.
{"material": "amorphous SiO₂/largely crystalline HfO₂ with an oxide layer of 75% Li and 25% Sr", "family": "dipole layers between amorphous silica and largely crystalline hafnia", "design": {"dopant": "Sr", "codopant": "Li", "share": 75}, "added_cations_1e14_per_cm2": {"Li": 5.44, "Sr": 1.81}, "method": "Learned potentials made this structure. NEP89 quenched the two films, and PET-MAD relaxed them, and then, with every mass set to 25 u, melted the middle of the stack at 5000 K, held it at 3200 K for 4.5 ps, cooled it to 1400 K in 9 ps and then to 100 K, and relaxed it. r²SCAN at 500 eV (PAW, Γ point, dipole correction) then relaxed it for up to 12 steps, towards 0.12 eV/Å. Atoms tagged 0 stayed where the potentials put them, and those tagged 2 moved as one body. The undoped stacks' and crystalline oxides' values were calculated beforehand in the DFT code, with the same PAW files. A threshold shift is the vacuum step of a blank, which is the same stack with a layer of HfO₂, less this stack's.", "check_against_measurements": "This method missed its check: for six elements, differences between mean shifts were 0.32 V off, where 0.25 was allowed and predicting no change gives 0.44. That supports a large change's direction, and not its size. The other quantities are unchecked. No measured shift was compared for Li. Measured with Sr alone, in other stacks: the most negative of five caps of unknown dose (Kirsch et al., Applied Physics Letters, 2008), whose shifts were 0.25 to 0.6 V in size (Sivasubramani et al., VLSI Symposium 2007).", "limits": "There is no silicon channel, gate metal or fixed charge, and the layer was put at the interface by hand. The potentials have no explicit long-range electrostatics. PET-MAD's energies favour large dipoles more than r²SCAN's do, so it probably exaggerates differences between layers. The slab's free faces can set its gap. The melt's height is fixed by an assumed volume for each oxide, which the added thickness mostly repeats.", "note": "This is one small glass. Its step scatters from glass to glass by 0.6 to 1.2 V, depending on the layer, so only the mean of many is a prediction. A state's shares are as the DFT code divides it among the atoms, and another division would give other shares.", "zero_of_the_shifts": "The blank only adds HfO₂ to HfO₂, which should shift nothing, yet its vacuum step lies 0.26 ± 0.05 V from that of the stack with no layer, for an unknown cause. So the zero of these shifts is unsure by about that much, and those from the blank were mostly more negative than the measured ones.", "threshold_shift_of_all_cells_V": {"mean": -1.035, "standard_error": 0.076, "cells": 128, "mean_from_the_stack_with_no_layer": -0.77}, "r2SCAN": {"vacuum_step_hafnia_less_silica_eV": -1.114, "slab_gap_eV": 3.928, "highest_filled_state_shares": {"O": 0.92, "Si": 0.01, "Hf": 0.04, "Li": 0.02, "Sr": 0.01}, "lowest_empty_state_shares": {"O": 0.42, "Si": 0.0, "Hf": 0.56, "Li": 0.01, "Sr": 0.01}, "threshold_shift_V": 0.567, "largest_force_left_eV_per_angstrom": 0.107, "dopants": {"Li": {"effective_coordination_number": 3.41, "oxygen_bond_angstrom": 1.989, "share_of_its_oxygens_on_Si": 0.41, "share_of_its_oxygens_on_Hf": 0.76}, "Sr": {"effective_coordination_number": 5.12, "oxygen_bond_angstrom": 2.528, "share_of_its_oxygens_on_Si": 0.4, "share_of_its_oxygens_on_Hf": 0.7}}, "Si_O_Si_bridges": 43, "oxygens_on_one_Si": 10, "O_O_bonds": 0}, "structure_from_the_learned_potentials": {"cell_angstrom": [10.5, 10.5, 28.0], "elements": "O O Si Si O O O O O Si O O O Si Si Si O O Si O Si O O Si O Si O Si O O O O O O O Si Si O Si O Si Si Si O O O Si Si O Si O O O O Si O O Si O O O O O O Si O O O O O Si O Hf O O O O Hf Hf Hf O O O O O Hf O Hf O Hf O O O O Hf Hf O O Hf O O O Hf Hf Hf O O O O Hf O O Hf O O Hf Hf O O O O O O O O Hf O Hf O O O O Hf O O O Hf Hf O Hf O O Hf O O Li Li O Li O Li O Li Sr O Li Sr", "tags": "0101110001010011111010110011101101100000001000010100000110111011010100112212122211112121211122221212111212221122211211221221111211121221222112121111111111111", "positions_angstrom": [[4.548, 9.423, 6.338], [9.814, 3.41, 9.461], [1.286, 8.733, 8.947], [0.706, 2.612, 9.781], [2.147, 10.306, 12.698], [3.389, 0.612, 10.47], [8.358, 1.677, 8.508], [8.595, 7.397, 7.802], [8.01, 4.345, 7.613], [4.155, 6.524, 10.305], [7.079, 8.586, 5.848], [0.944, 1.582, 11.042], [4.397, 6.359, 8.725], [4.321, 5.8, 7.228], [5.522, 8.411, 12.19], [3.086, 9.67, 13.895], [8.95, 8.766, 10.131], [9.367, 5.36, 16.857], [9.226, 5.929, 11.73], [0.946, 1.65, 8.49], [9.345, 7.425, 9.252], [2.76, 8.645, 8.26], [5.894, 1.302, 9.731], [4.297, 4.156, 12.087], [8.089, 6.135, 5.622], [7.242, 4.876, 6.269], [6.883, 9.157, 11.701], [4.336, 1.782, 9.864], [7.834, 7.211, 15.308], [6.336, 0.711, 5.366], [4.648, 7.951, 10.904], [2.553, 6.368, 10.547], [6.229, 2.314, 7.406], [8.397, 4.93, 12.597], [2.667, 4.511, 12.37], [0.662, 1.818, 6.88], [0.393, 9.435, 6.272], [3.767, 2.085, 8.34], [6.037, 2.273, 5.808], [2.039, 2.406, 6.304], [8.977, 3.139, 8.077], [6.831, 1.205, 8.406], [1.957, 0.275, 11.152], [0.237, 0.528, 5.973], [6.647, 10.227, 7.785], [4.456, 2.57, 5.667], [3.451, 2.866, 6.923], [8.528, 8.919, 11.726], [1.895, 8.942, 5.831], [1.749, 5.087, 11.114], [9.952, 2.892, 6.794], [6.951, 3.549, 5.296], [3.434, 4.455, 7.205], [9.718, 8.455, 5.679], [8.378, 7.651, 6.214], [5.042, 4.032, 13.472], [1.699, 3.884, 10.02], [3.227, 8.516, 6.686], [9.141, 10.008, 12.73], [0.344, 5.485, 11.782], [2.392, 8.379, 14.593], [3.613, 6.975, 6.358], [7.85, 3.652, 15.012], [4.888, 5.376, 11.163], [6.135, 9.835, 6.288], [8.875, 6.147, 10.139], [0.512, 7.299, 9.124], [9.084, 7.473, 12.364], [0.296, 9.447, 7.886], [5.799, 5.492, 6.662], [0.359, 5.496, 16.152], [1.349, 9.515, 10.345], [1.492, 0.075, 21.174], [5.327, 8.829, 20.695], [1.209, 9.008, 16.892], [0.124, 0.079, 22.647], [9.425, 7.268, 18.737], [9.33, 1.824, 22.274], [1.492, 7.075, 21.173], [9.33, 8.823, 22.277], [3.871, 4.89, 16.802], [9.071, 3.4, 18.544], [3.778, 9.363, 17.472], [4.6, 9.384, 13.227], [5.372, 7.078, 22.653], [6.226, 8.301, 15.009], [8.184, 0.074, 22.702], [5.09, 5.282, 18.455], [2.604, 1.825, 20.89], [7.984, 6.991, 17.36], [3.918, 7.038, 18.461], [1.35, 6.393, 17.093], [0.125, 7.078, 22.647], [8.184, 3.575, 22.701], [4.077, 8.824, 22.278], [6.741, 7.075, 21.179], [6.464, 3.597, 19.011], [0.077, 5.331, 20.69], [2.304, 0.228, 17.014], [7.852, 1.825, 20.89], [6.824, 10.31, 15.237], [0.091, 6.088, 14.681], [7.792, 3.516, 16.963], [1.492, 3.575, 21.173], [5.229, 8.619, 18.647], [8.184, 7.074, 22.704], [5.373, 0.077, 22.651], [7.853, 5.326, 20.89], [3.938, 3.65, 18.977], [5.209, 2.058, 18.654], [7.855, 8.824, 20.891], [5.373, 3.577, 22.653], [4.076, 5.324, 22.279], [6.013, 7.309, 13.241], [1.252, 3.445, 18.996], [4.077, 1.824, 22.28], [7.63, 0.088, 17.196], [9.025, 9.03, 16.83], [0.078, 8.829, 20.69], [5.326, 5.33, 20.696], [6.516, 7.007, 19.06], [0.124, 3.576, 22.645], [2.932, 3.576, 22.701], [6.56, 8.619, 17.159], [1.112, 1.806, 16.952], [10.281, 1.893, 18.513], [3.686, 1.742, 17.327], [6.742, 0.074, 21.179], [6.186, 0.087, 18.912], [9.088, 0.156, 18.809], [6.694, 5.32, 17.131], [2.932, 0.075, 22.702], [2.909, 7.581, 16.616], [0.077, 1.83, 20.688], [2.606, 8.825, 20.887], [8.896, 1.568, 16.624], [9.328, 5.325, 22.275], [6.741, 3.575, 21.179], [5.326, 1.83, 20.695], [2.481, 3.482, 17.422], [1.307, 0.076, 18.979], [2.931, 7.075, 22.7], [10.276, 9.054, 18.448], [2.604, 5.325, 20.888], [3.238, 0.272, 15.092], [5.015, 1.09, 15.645], [1.281, 4.819, 13.869], [4.32, 2.917, 11.015], [8.695, 5.436, 14.503], [6.377, 1.925, 16.993], [9.825, 5.142, 18.968], [1.228, 4.152, 15.899], [6.878, 4.388, 13.449], [10.198, 8.426, 14.547], [4.651, 7.299, 15.676], [4.793, 5.237, 15.156], [8.411, 1.472, 14.133]]}, "structure_after_r2SCAN": {"cell_angstrom": [10.5, 10.5, 28.0], "elements": "O O Si Si O O O O O Si O O O Si Si Si O O Si O Si O O Si O Si O Si O O O O O O O Si Si O Si O Si Si Si O O O Si Si O Si O O O O Si O O Si O O O O O O Si O O O O O Si O Hf O O O O Hf Hf Hf O O O O O Hf O Hf O Hf O O O O Hf Hf O O Hf O O O Hf Hf Hf O O O O Hf O O Hf O O Hf Hf O O O O O O O O Hf O Hf O O O O Hf O O O Hf Hf O Hf O O Hf O O Li Li O Li O Li O Li Sr O Li Sr", "tags": "0101110001010011111010110011101101100000001000010100000110111011010100112212122211112121211122221212111212221122211211221221111211121221222112121111111111111", "positions_angstrom": [[4.548, 9.423, 6.338], [9.819, 3.405, 9.46], [1.286, 8.733, 8.947], [0.731, 2.64, 9.76], [2.147, 10.26, 12.636], [3.397, 0.607, 10.449], [8.358, 1.677, 8.508], [8.595, 7.397, 7.802], [8.01, 4.345, 7.613], [4.18, 6.553, 10.289], [7.079, 8.586, 5.848], [0.982, 1.624, 11.032], [4.397, 6.359, 8.725], [4.321, 5.8, 7.228], [5.626, 8.458, 11.999], [3.19, 9.556, 13.702], [8.996, 8.764, 10.04], [9.469, 5.137, 16.612], [9.236, 5.879, 11.631], [0.946, 1.65, 8.49], [9.361, 7.401, 9.219], [2.76, 8.645, 8.26], [5.905, 1.295, 9.734], [4.312, 4.152, 12.032], [8.089, 6.135, 5.622], [7.242, 4.876, 6.269], [6.994, 9.235, 11.588], [4.345, 1.77, 9.844], [7.961, 6.971, 15.061], [6.336, 0.711, 5.366], [4.747, 8.004, 10.722], [2.58, 6.426, 10.564], [6.229, 2.314, 7.406], [8.42, 4.845, 12.462], [2.68, 4.486, 12.294], [0.662, 1.818, 6.88], [0.393, 9.435, 6.272], [3.767, 2.085, 8.34], [6.037, 2.273, 5.808], [2.039, 2.406, 6.304], [8.977, 3.139, 8.077], [6.831, 1.205, 8.406], [1.96, 0.286, 11.117], [0.237, 0.528, 5.973], [6.647, 10.227, 7.785], [4.456, 2.57, 5.667], [3.451, 2.866, 6.923], [8.616, 8.896, 11.625], [1.895, 8.942, 5.831], [1.779, 5.108, 11.046], [9.952, 2.892, 6.794], [6.951, 3.549, 5.296], [3.434, 4.455, 7.205], [9.718, 8.455, 5.679], [8.378, 7.651, 6.214], [5.084, 3.948, 13.39], [1.73, 3.918, 9.932], [3.227, 8.516, 6.686], [9.337, 9.939, 12.588], [0.352, 5.454, 11.674], [2.572, 8.205, 14.342], [3.613, 6.975, 6.358], [7.963, 3.46, 14.788], [4.892, 5.406, 11.159], [6.135, 9.835, 6.288], [8.864, 6.111, 10.054], [0.512, 7.299, 9.124], [9.105, 7.425, 12.25], [0.296, 9.447, 7.886], [5.799, 5.492, 6.662], [0.471, 5.315, 15.942], [1.328, 9.539, 10.321], [1.636, -0.166, 20.874], [5.471, 8.589, 20.395], [1.359, 8.768, 16.612], [0.267, -0.162, 22.347], [9.542, 7.048, 18.465], [9.473, 1.584, 21.974], [1.635, 6.835, 20.873], [9.473, 8.583, 21.977], [3.915, 4.761, 16.549], [9.217, 3.182, 18.29], [3.908, 9.123, 17.204], [4.676, 9.396, 12.986], [5.516, 6.838, 22.353], [6.4, 8.105, 14.773], [8.328, -0.166, 22.403], [5.2, 5.072, 18.178], [2.748, 1.584, 20.591], [8.1, 6.756, 17.108], [4.043, 6.827, 18.223], [1.447, 6.179, 16.921], [0.268, 6.837, 22.348], [8.327, 3.335, 22.401], [4.22, 8.583, 21.978], [6.884, 6.835, 20.879], [6.605, 3.368, 18.71], [0.22, 5.09, 20.39], [2.435, 0.001, 16.777], [7.996, 1.585, 20.591], [6.989, 10.098, 14.977], [0.224, 5.951, 14.486], [7.912, 3.306, 16.735], [1.635, 3.335, 20.874], [5.365, 8.402, 18.36], [8.327, 6.834, 22.404], [5.516, -0.164, 22.352], [7.996, 5.086, 20.59], [4.08, 3.43, 18.67], [5.351, 1.832, 18.364], [7.998, 8.584, 20.591], [5.516, 3.336, 22.353], [4.22, 5.084, 21.979], [6.114, 7.287, 12.965], [1.387, 3.215, 18.704], [4.22, 1.583, 21.98], [7.779, -0.131, 16.938], [9.174, 8.811, 16.547], [0.221, 8.589, 20.391], [5.47, 5.089, 20.396], [6.642, 6.774, 18.77], [0.267, 3.336, 22.346], [3.075, 3.335, 22.401], [6.717, 8.415, 16.904], [1.244, 1.578, 16.658], [10.403, 1.665, 18.217], [3.811, 1.51, 17.088], [6.885, -0.166, 20.88], [6.335, -0.136, 18.63], [9.225, -0.083, 18.536], [6.779, 5.096, 16.839], [3.076, -0.166, 22.402], [3.061, 7.326, 16.371], [0.22, 1.589, 20.389], [2.749, 8.585, 20.587], [9.041, 1.364, 16.381], [9.472, 5.084, 21.976], [6.884, 3.335, 20.879], [5.469, 1.59, 20.395], [2.604, 3.253, 17.14], [1.441, -0.151, 18.696], [3.074, 6.834, 22.401], [10.414, 8.813, 18.157], [2.748, 5.085, 20.589], [3.376, 0.122, 14.903], [5.156, 0.898, 15.381], [1.336, 4.605, 13.727], [4.33, 2.934, 10.95], [8.789, 5.267, 14.338], [6.506, 1.696, 16.701], [10.013, 4.924, 18.667], [1.306, 3.952, 15.649], [6.948, 4.205, 13.316], [10.408, 8.299, 14.326], [4.815, 7.101, 15.441], [4.945, 5.104, 14.986], [8.544, 1.327, 13.9]]}, "run_times": ["melt and quench of 2 cells with the learned potential PET-MAD, 64 runs (157 atoms): 3,216 to 5,076 s each on 4 vCPUs (AMD EPYC).", "r²SCAN relaxation, 128 runs (157 atoms): 80 to 782 s each on 16 vCPUs (AMD EPYC, Intel Xeon).", "HSE06 single point, 4 runs (157 atoms): 375 to 654 s each on 16 vCPUs (AMD EPYC)."]}